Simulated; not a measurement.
{"film": "fluorosilicate glass (SiOF) with 7% F", "guest": "Ru", "charge": "+1", "method": "Plane-wave PAW DFT in our DFT code, at Γ, in fixed periodic cells with one added atom of the guest. Many starts were proposed by a learned potential, and r²SCAN found every structure here, with a cutoff of 330 eV, coarse grids and a held total spin. Energies are single points at those structures, with a free spin and the program's search for lower electronic states, in r²SCAN, r²SCAN+rVV10 and PBEsol at 570 eV, and in HSE06 and DD-PBE0 at 510 eV. (The cutoffs are smooth, and the program's warnings quote their upper ends, 10% higher.) Another method may prefer another site, spin or path than r²SCAN's. DD-PBE0 is PBE0 with 1/ε∞ of exact exchange, here 0.48. A full shell with a wide gap was tested for a magnetic state only in r²SCAN. There is no spin–orbit coupling, and no thermal or zero-point term. A cell's highest filled and lowest empty Kohn–Sham levels are given where they lie at the guest, shifted for its images, which can put them outside the gap.", "cells": "The film is modelled by 5 periodic cells, with no surface, which were chosen from 12 for a low energy and a wide gap. Each was built from chosen groups, with no dangling bond, by Wooten, Winer and Weaire's bond switching on our own rough springs, at a chosen 2.1 g/cm³, so its chemistry is assumed, and a deposited film has more defects. The learned potential PET-MAD-S 1.6 then relaxed each, with or without a brief anneal, and kept whichever of 50 or more local disturbances lowered it, and r²SCAN+rVV10 relaxed it to zero stress. This record uses 3 of them.", "check_against_measurements": "This film and charge haven't been checked. In the method's main check, which it missed, singly charged ions' barriers in SiO₂ and As₂Se₃ were about a quarter too low. Six looser comparisons were from 56% too low to 31% too high, and four disputed or doubtful measurements were missed by factors of 2 to 9.", "known_errors": "Cells' barriers scatter by a median 21% of their mean. A missed chain leaves a barrier too high, and a missed site too low. Searched twice as hard from another seed, 11 barriers under 2.8 eV moved by a mean of 7% (37% at worst). Higher ones are usually too high: 11 moved by a mean of 12% (39% at worst), mostly downwards. The RPA, at r²SCAN's structures, differed from 113 full shells' barriers by a mean of 4%, and VASP's r²SCAN from 14 barriers by 1%. In cells four times as large, 9 barriers at charge +1 moved by a mean of 1.4%, and 3 other saddles weren't found again. Real films have rarer and deeper traps, and other defects, than a few small cells do.", "film_alone": {"atoms_in_a_cell": {"Si": 36, "F": 8, "O": 68}, "density_g_per_cm3": 2.2, "r²SCAN_permittivity_at_Γ_as_a_median_of_three_cells": {"static": 3.58, "optical": 2.07}, "gap_at_Γ_eV": {"r²SCAN": 6.57, "r²SCAN+rVV10": 6.45, "PBEsol": 5.86, "HSE06": 7.68, "DD-PBE0": 10.86}}, "definitions": "A cell's barrier is the highest top on the lowest chain of hops found that takes the guest from its lowest site to a site at least 10 Å away, and counts from the lowest site. The search, in r²SCAN, pulled the guest from the low sites in many directions, ran elastic bands between some of them, converged the saddles that mattered, and relaxed to both sides of each. The other methods were run only at the first site and r²SCAN's one or two highest tops, so they can miss their own highest. It's that atom's own barrier, with no field and no other defect. The charge is the whole cell's, and the barrier has no correction for its images. The film's strain energy is that of its atoms as they stand, with the guest taken away, over the untouched film. Its lasting change compares the last site with the first, each emptied and relaxed. Two of the film's atoms count as bonded up to 0.33 Å over their covalent radii's sum, unless both are Si, Ge, B or P and they share two or more N, O or C neighbours. A bond is listed as broken or made only if their distance also changes by over 0.5 Å, and a metal's contacts with metals, Si or Ge aren't listed.", "this_charge's_mean_energy_over_the_stablest_at_mid-gap_eV": {"r²SCAN": 0.0, "HSE06": 0.0}, "mean_barrier_eV": {"r²SCAN": 0.51, "r²SCAN+rVV10": 0.53, "PBEsol": 0.61, "HSE06": 0.49, "DD-PBE0": 0.49}, "methods_spread_percent_of_r²SCAN's": 24, "methods_agree_on_the_cells'_order": false, "rates": {"about": "log₁₀ of the rate a second of such a move, from each method's mean barrier, with an assumed prefactor of 10¹³ a second, no field, and the film and the charge unchanged. An error of 0.2 eV is 1.5 powers of ten at 400 °C.", "100 °C": {"r²SCAN": 6.1, "r²SCAN+rVV10": 5.8, "PBEsol": 4.8, "HSE06": 6.4, "DD-PBE0": 6.4, "r²SCAN's_slowest_and_fastest_cells": [5.2, 6.9]}, "400 °C": {"r²SCAN": 9.2, "r²SCAN+rVV10": 9.0, "PBEsol": 8.4, "HSE06": 9.3, "DD-PBE0": 9.3, "r²SCAN's_slowest_and_fastest_cells": [8.7, 9.6]}}, "by_cell": {"cell 1": {"search": "230 pulls and 22 bands met 57 sites and 15 converged saddles, in 6,344 force calls, of which the last 3,823 gained little or nothing.", "barrier_eV": {"r²SCAN": 0.58, "r²SCAN+rVV10": 0.57, "PBEsol": 0.61, "HSE06": 0.59, "DD-PBE0": 0.62}, "r²SCAN": {"lowest_site": {"film's_bonds_changed": "none", "neighbours_Å": "O 2.29, O 2.36, O 2.48, F 2.58", "guest's_Bader_charge_e": 0.82, "cell's_moment_μB": 3.0, "guest's_Hirshfeld_moment_μB": 2.78, "highest_filled_level": {"over_the_film's_valence_edge_eV": 2.37, "share_on_the_guest": 0.9}, "lowest_empty_level": {"over_the_film's_valence_edge_eV": 4.15, "share_on_the_guest": 0.88}, "film's_strain_energy_eV": 0.39, "atoms_within_3.6_Å_of_the_guest_xyz": "O -0.89 -0.09 -2.10; O 0.83 -0.08 2.21; O 2.42 -0.46 0.28; F 0.51 -2.47 -0.55; Si 2.30 -0.73 1.87; O -2.18 -1.77 1.28; Si -2.17 -1.15 -2.16; O 1.06 1.46 -2.83; O -3.16 -0.75 -0.96; Si -0.20 0.67 -3.40; Si -3.36 -0.83 0.66; O -1.01 1.54 3.06; Si 0.43 0.95 3.43"}, "highest_top": {"distance_from_the_lowest_site_Å": 3.0, "film's_bonds_changed_since_then": "none", "neighbours_Å": "O 2.26, O 2.31, O 2.42, O 2.47, O 2.61", "guest's_Bader_charge_e": 0.79, "cell's_moment_μB": 3.0, "guest's_Hirshfeld_moment_μB": 2.71, "highest_filled_level": {"over_the_film's_valence_edge_eV": 2.53, "share_on_the_guest": 0.88}, "lowest_empty_level": {"over_the_film's_valence_edge_eV": 4.08, "share_on_the_guest": 0.83}, "film's_strain_energy_eV": 0.61, "atoms_within_3.6_Å_of_the_guest_xyz": "O 0.69 2.02 0.74; O -0.90 -1.59 -1.40; O -1.86 0.86 -1.29; O 2.45 0.29 0.04; O 0.28 -2.49 0.74; Si 2.16 1.45 1.15; Si -2.04 -0.57 -2.04; Si -0.69 -2.95 -0.49; O -0.45 -0.11 3.17; O 2.03 0.80 2.61; O -1.48 3.14 -0.15; Si -0.06 3.46 0.51"}, "hops": [{"top_eV": 0.58, "neighbours_at_the_top_Å": "O 2.26, O 2.31, O 2.42, O 2.47, O 2.61", "next_site_eV": 0.19, "neighbours_there_Å": "O 2.29, O 2.34, O 2.43", "guest_moves_Å": 4.5, "film's_largest_move_Å": 0.2, "lesser_sites_passed": 1}, {"top_eV": 0.43, "neighbours_at_the_top_Å": "O 2.29, O 2.33, O 2.57", "next_site_eV": 0.31, "neighbours_there_Å": "O 2.37, O 2.44, O 2.50, O 2.52, O 2.69", "guest_moves_Å": 4.6, "film's_largest_move_Å": 0.2, "lesser_sites_passed": 2}, {"top_eV": 0.53, "neighbours_at_the_top_Å": "O 2.43, O 2.58", "next_site_eV": 0.43, "neighbours_there_Å": "O 2.36, O 2.38, O 2.66", "guest_moves_Å": 2.3, "film's_largest_move_Å": 0.5, "lesser_sites_passed": 1}, {"top_eV": 0.5, "neighbours_at_the_top_Å": "O 2.38, O 2.61", "next_site_eV": 0.46, "neighbours_there_Å": "O 2.37, O 2.49, O 2.52, O 2.52", "guest_moves_Å": 1.5, "film's_largest_move_Å": 0.3}], "film's_bonds_changed_at_the_end": "none", "lasting_change_in_the_film_eV": 0.0}}, "cell 2": {"search": "190 pulls and 26 bands met 65 sites and 20 converged saddles, in 5,719 force calls, of which the last 3,803 gained little or nothing.", "barrier_eV": {"r²SCAN": 0.45, "r²SCAN+rVV10": 0.46, "PBEsol": 0.44, "HSE06": 0.43, "DD-PBE0": 0.44}, "r²SCAN": {"lowest_site": {"film's_bonds_changed": "none", "neighbours_Å": "O 2.26, O 2.31, O 2.42", "guest's_Bader_charge_e": 0.81, "cell's_moment_μB": 3.0, "guest's_Hirshfeld_moment_μB": 2.78, "highest_filled_level": {"over_the_film's_valence_edge_eV": 2.55, "share_on_the_guest": 0.9}, "lowest_empty_level": {"over_the_film's_valence_edge_eV": 4.35, "share_on_the_guest": 0.85}, "film's_strain_energy_eV": 0.42, "atoms_within_3.6_Å_of_the_guest_xyz": "O 2.02 0.17 1.00; O -2.21 -0.30 -0.58; O -1.03 -2.01 0.85; F 0.18 -0.08 2.68; F 1.61 -1.87 -1.30; Si -2.53 -1.54 0.44; Si 1.75 0.15 2.63; O -1.54 1.04 -2.66; Si -2.83 0.57 -1.82; Si 3.41 0.36 0.14; O 3.06 0.94 -1.31"}, "highest_top": {"distance_from_the_lowest_site_Å": 9.0, "film's_bonds_changed_since_then": "none", "neighbours_Å": "O 2.27, O 2.35", "guest's_Bader_charge_e": 0.82, "cell's_moment_μB": 3.0, "guest's_Hirshfeld_moment_μB": 2.81, "highest_filled_level": {"over_the_film's_valence_edge_eV": 1.98, "share_on_the_guest": 0.92}, "lowest_empty_level": {"over_the_film's_valence_edge_eV": 3.65, "share_on_the_guest": 0.85}, "film's_strain_energy_eV": 0.38, "atoms_within_3.6_Å_of_the_guest_xyz": "O -0.21 -0.15 -2.26; O -0.23 2.08 1.06; Si 1.31 2.02 1.64; O 1.35 0.65 2.51; O 2.29 1.95 0.36; O 2.41 -1.85 -0.40; O 1.56 1.73 -2.14; O -2.07 -1.76 -1.71; Si 1.16 0.43 -2.98; Si -1.54 -0.85 -2.91"}, "hops": [{"top_eV": 0.42, "neighbours_at_the_top_Å": "O 2.36, O 2.37, F 2.42, O 2.54", "next_site_eV": 0.1, "neighbours_there_Å": "O 2.23, O 2.29, O 2.58, O 2.69", "guest_moves_Å": 5.7, "film's_largest_move_Å": 0.3, "lesser_sites_passed": 3}, {"top_eV": 0.24, "neighbours_at_the_top_Å": "O 2.15, O 2.15", "next_site_eV": 0.16, "neighbours_there_Å": "O 2.15, O 2.15, O 2.68", "guest_moves_Å": 1.5, "film's_largest_move_Å": 0.2}, {"top_eV": 0.23, "neighbours_at_the_top_Å": "O 2.31, O 2.36, O 2.50, O 2.64", "next_site_eV": 0.1, "neighbours_there_Å": "O 2.27, O 2.30, O 2.59, O 2.71", "guest_moves_Å": 1.8, "film's_largest_move_Å": 0.2, "lesser_sites_passed": 1}, {"top_eV": 0.39, "neighbours_at_the_top_Å": "O 2.34, O 2.39, O 2.47, O 2.57", "next_site_eV": 0.3, "neighbours_there_Å": "O 2.25, O 2.32, O 2.42", "guest_moves_Å": 1.7, "film's_largest_move_Å": 0.6}, {"top_eV": 0.45, "neighbours_at_the_top_Å": "O 2.27, O 2.35", "next_site_eV": 0.35, "neighbours_there_Å": "O 2.44, O 2.52, O 2.58", "guest_moves_Å": 1.8, "film's_largest_move_Å": 0.4, "lesser_sites_passed": 1}, {"top_eV": 0.41, "neighbours_at_the_top_Å": "O 2.37, O 2.42", "next_site_eV": 0.09, "neighbours_there_Å": "O 2.41, O 2.47, O 2.56", "guest_moves_Å": 2.2, "film's_largest_move_Å": 0.2}], "film's_bonds_changed_at_the_end": "none", "lasting_change_in_the_film_eV": 0.0}}, "cell 3": {"search": "283 pulls and 23 bands met 81 sites and 26 converged saddles, in 6,946 force calls, of which the last 3,858 gained little or nothing.", "barrier_eV": {"r²SCAN": 0.51, "r²SCAN+rVV10": 0.55, "PBEsol": 0.77, "HSE06": 0.46, "DD-PBE0": 0.41}, "r²SCAN": {"lowest_site": {"film's_bonds_changed": "none", "neighbours_Å": "O 2.40, O 2.46, O 2.52, O 2.55, O 2.56, O 2.59", "guest's_Bader_charge_e": 0.79, "cell's_moment_μB": 3.0, "guest's_Hirshfeld_moment_μB": 2.71, "highest_filled_level": {"over_the_film's_valence_edge_eV": 2.41, "share_on_the_guest": 0.88}, "lowest_empty_level": {"over_the_film's_valence_edge_eV": 4.05, "share_on_the_guest": 0.86}, "film's_strain_energy_eV": 0.43, "atoms_within_3.6_Å_of_the_guest_xyz": "O 0.26 0.86 2.23; O 1.92 -0.43 -1.48; O -2.27 -1.11 0.04; O 0.85 -1.57 1.83; O -1.21 1.70 -1.49; O -1.10 -0.74 -2.23; Si -1.96 -1.84 -1.39; O -1.06 2.69 0.93; Si -0.89 0.77 -2.80; Si 0.84 -0.45 3.01; Si 2.00 0.95 -2.33; O 2.13 2.16 -1.26; Si -0.21 2.44 2.29; Si -1.28 3.08 -0.63; O 0.65 1.05 -3.20; Si 2.54 -1.95 -1.42; Si 1.82 -2.75 1.27; O -1.10 -3.18 -1.17; O 2.85 -2.18 0.15"}, "highest_top": {"distance_from_the_lowest_site_Å": 6.4, "film's_bonds_changed_since_then": "none", "neighbours_Å": "O 2.30, F 2.31, O 2.42, F 2.44, O 2.48", "guest's_Bader_charge_e": 0.82, "cell's_moment_μB": 3.0, "guest's_Hirshfeld_moment_μB": 2.73, "highest_filled_level": {"over_the_film's_valence_edge_eV": 2.38, "share_on_the_guest": 0.86}, "lowest_empty_level": {"over_the_film's_valence_edge_eV": 4.03, "share_on_the_guest": 0.86}, "film's_strain_energy_eV": 0.54, "atoms_within_3.6_Å_of_the_guest_xyz": "O 1.78 1.45 0.04; F -1.00 1.64 1.28; O 0.21 -1.06 -2.16; F 1.92 -1.49 -0.24; O -1.99 -1.23 -0.82; Si -1.41 -1.12 -2.32; Si 1.35 -2.10 -1.61; O 1.81 0.54 2.53; F 0.33 -2.95 1.30; Si 2.29 1.75 -1.51; O -3.10 0.09 1.12; Si 2.40 1.66 1.55; O 1.02 2.10 -2.44; Si -2.57 1.52 1.63; Si -3.28 -1.21 0.18; F -1.88 0.24 -2.97"}, "hops": [{"top_eV": 0.4, "neighbours_at_the_top_Å": "O 2.30, O 2.34, O 2.54, O 2.56", "next_site_eV": 0.0, "neighbours_there_Å": "F 2.48, O 2.52, O 2.53, O 2.56, O 2.63", "guest_moves_Å": 5.2, "film's_largest_move_Å": 0.4, "lesser_sites_passed": 6}, {"top_eV": 0.38, "neighbours_at_the_top_Å": "O 2.34, F 2.48, O 2.68", "next_site_eV": 0.23, "neighbours_there_Å": "F 2.35, O 2.39, F 2.48, F 2.53, O 2.68, O 2.69", "guest_moves_Å": 3.7, "film's_largest_move_Å": 0.4, "lesser_sites_passed": 2}, {"top_eV": 0.51, "neighbours_at_the_top_Å": "O 2.30, F 2.31, O 2.42, F 2.44, O 2.48", "next_site_eV": 0.25, "neighbours_there_Å": "O 2.34, F 2.54, O 2.57, F 2.61", "guest_moves_Å": 3.9, "film's_largest_move_Å": 0.6, "lesser_sites_passed": 2}, {"top_eV": 0.47, "neighbours_at_the_top_Å": "O 2.19, F 2.23", "next_site_eV": 0.25, "neighbours_there_Å": "O 2.31, O 2.39, O 2.41", "guest_moves_Å": 4.7, "film's_largest_move_Å": 0.3, "lesser_sites_passed": 4}, {"top_eV": 0.5, "neighbours_at_the_top_Å": "O 2.30, F 2.37", "next_site_eV": 0.3, "neighbours_there_Å": "F 2.26, O 2.33, O 2.48, F 2.53, O 2.54", "guest_moves_Å": 3.3, "film's_largest_move_Å": 0.4, "lesser_sites_passed": 2}, {"top_eV": 0.46, "neighbours_at_the_top_Å": "F 2.26, O 2.28, F 2.42, O 2.57, O 2.68", "next_site_eV": 0.38, "neighbours_there_Å": "F 2.25, O 2.27, O 2.48", "guest_moves_Å": 1.9, "film's_largest_move_Å": 0.7}], "film's_bonds_changed_at_the_end": "none", "lasting_change_in_the_film_eV": 0.0}}}, "run_times": ["further relaxations at one charge, in r²SCAN at the searches' cutoff, in our DFT code, 3 runs (113 atoms): 184 to 208 s each on one H200.", "a stretch of the search for hops, in r²SCAN at the searches' cutoff, in our DFT code, 3 runs (113 atoms): 3,168 to 3,459 s each on one H200.", "single points in r²SCAN, with the search for lower states, in our DFT code, 9 runs (112 to 113 atoms): 134 to 1,041 s each on 8 vCPUs (AMD EPYC).", "single points in r²SCAN, then r²SCAN+rVV10, then PBEsol, with the search for lower states, in our DFT code, 9 runs (113 atoms): 256 to 448 s each on 8 vCPUs (AMD EPYC).", "single points in HSE06, then DD-PBE0, with the search for lower states, in our DFT code, 9 runs (113 atoms): 49 to 69 s each on one H200.", "relaxations of the film with the guest taken out, in r²SCAN at the searches' cutoff, in our DFT code, 3 runs (112 atoms): 234 to 267 s each on 4 vCPUs (AMD EPYC, Intel Xeon).", "bands that could complete a lower chain, in r²SCAN at the searches' cutoff, in our DFT code (113 atoms): 56 s on one H100."]}